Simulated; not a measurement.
{"formula": "RhCu2", "space_group": "P-3m1", "property": "orbital make-up of the electronic states", "method": {"name": "r²SCAN, with Löwdin's projections of the states", "program": "our DFT code", "known_error": "In our tests on 61 crystals, our DFT code and VASP agreed within 0.05 eV on a centre and 1 point on a share nine times in ten, but another choice of orbitals often changes a share by 10 to 60% of itself, and typically moves a centre by 0.1 eV, or by 0.3 for an early metal's d and 0.7 for a metal's p."}, "notes": ["Our DFT code projects the states on free atoms' orbitals, made orthogonal by Löwdin's method, and our own script averages over energy, so counts and shares are approximate.", "A shell's centre is the mean energy of the middle 80% of its filled states, over all its element's atoms, and its marks are the means around their 10% and 90% points. Its count includes its share of the bonds, so a formally empty shell has one too.", "Energies are from the Fermi level, and states are counted down to −12 eV. A shell may have gaps between its marks, so its centre is a mean and needn't be a level. Weight in a distant band can pull a mark far out, and the centre too.", "Densities of states are of both spins, and are converged to about 5%, except beside narrow peaks and in dips. Those at the Fermi level are averaged over about 0.1 eV, so beside a steep edge they take in its tail.", "The rest of the states lies in shells that aren't named, such as most elements' outer s, or in no orbital, as between the atoms. Most metals' empty p shells aren't projected on, so their neighbours' counts and shares take in part of that weight."], "caution": "The crystal's structure or ground state is in some doubt; see the notes after the results.", "structure": {"cell": {"a": 2.617, "c": 6.279}, "sites": [["Rh", "1a", 0, 0, 0], ["Cu", "2d", "1/3", "2/3", 0.3408]], "relaxed_in": "r²SCAN", "starting_structure": "a calculated one from the Alexandria database"}, "values": {"filled_shells": {"Rh 4d": {"electrons_per_atom": 8.3, "centre_eV": -2.73, "lower_mark_eV": -5.2, "upper_mark_eV": -0.5}, "Cu 3d": {"electrons_per_atom": 9.8, "centre_eV": -2.71, "lower_mark_eV": -4.2, "upper_mark_eV": -1.4}}, "states_at_the_fermi_level_per_eV_per_atom": 0.54, "mean_states_per_eV_per_atom_in_ranges_from_the_fermi_level": {"−1.5 to 0 eV": 1.21, "−0.3 to 0 eV": 0.85, "0 to 0.3 eV": 0.61, "0 to 1.5 eV": 0.42}, "shares_at_the_fermi_level_percent": {"Rh 4d": 66, "Cu 3d": 16, "the rest": 18}, "states_at_the_fermi_level_per_eV_per_atom_of_its_element": {"Rh 4d": 1.07, "Cu 3d": 0.13}}, "ground_state": {"method": "r²SCAN", "program": "our DFT code", "energy_above_hull_meV_per_atom": 34, "magnetic_order": "antiferromagnetic", "kind_of_order_is_decided_in_this_method": false}, "notes_on_the_results": {"notes": ["Within 1.5 eV of the Fermi level the density of states, per eV and atom and averaged over about 0.1 eV, is highest (2.12) at the lower end of that range. Within 1.5 eV of the Fermi level it is lowest (0.34) at the upper end of that range.", "The remaining notes are on the crystal's structure and ground state.", "The magnetic order is undecided, since the lowest states are too close to rank with confidence. DFT often gives a metal weak moments that the real one lacks, so this one's may not be real."]}, "run_times": {"this_property": ["Our DFT code, r²SCAN single point with density of states, 2 runs (6 atoms, 5,046-point k-mesh for the density of states, spin-polarised): 20 s (768 k-points) and 34 s (2,645 k-points) on 16 vCPUs (AMD EPYC)."]}}